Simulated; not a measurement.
{"formula": "Sc4Ga5Al", "space_group": "P4/m", "property": "relaxed structure and formation energy", "method": {"name": "r²SCAN", "program": "dft", "known_error": "On alloys and other crystals with few anions or none in our tests, it missed measured formation enthalpies by 0.05 eV per atom and volumes by 1.5% on average. Its competing phases and elements may have used any of our builds. Put on one zero, their energies agreed within 0.13 meV per atom in nine of ten, but about one magnetic run in fifty ended in another state."}, "notes": ["A learned potential took the relaxation's first steps, and DFT finished it. No distortion of lower symmetry was looked for, except any that an order of spins or orbitals brings, so the crystal may be unstable against one.", "The hull is built from a list of measured and predicted phases of these elements, in the same method. Most of those were relaxed by a learned potential and then loosely by DFT, which in a few left the potential's cell as it was.", "In our tests the cohesive energies of 22 transition metals missed by 0.4 eV per atom on average, and a compound carries its elements' errors in proportion.", "The states at the Fermi level are averaged over about 0.1 eV.", "A label such as Ga1 counts that element's sites, in the structure's order.", "The formation energy is relative to hcp Sc (ferromagnetic in r²SCAN, unlike the real metal; the moments lower that metal by about 40 meV per Sc atom), α-Ga and fcc Al.", "Our list of phases has no other structure of this formula, so none was compared."], "values": {"formation_energy_eV_per_atom": -0.66, "energy_above_hull_meV_per_atom": 2, "cohesive_energy_eV_per_atom": 4.05, "band_gap_eV": 0.0, "states_at_fermi_level_per_eV_per_atom": 0.48, "unenhanced_sommerfeld_coefficient_mJ_per_K2_per_mol_of_atoms": 1.14, "density_g_per_cm3": 4.98, "volume_Å3_per_atom": 18.52, "magnetic_order": "none", "dimensions_of_bonding": 3, "is_polar": false, "nearest_neighbours_Å": {"Ga–Ga": 2.48, "Ga–Al": 2.61, "Sc–Ga": 2.79}, "neighbours": {"Sc": "8 Ga (2 at 2.79, 4 at 2.91 and 2 at 3.23 Å), 5 Sc (1 at 3.23 and 4 at 3.50 Å) and 2 Al at 3.23 Å", "Ga1": "4 Ga at 2.62 Å and 8 Sc at 3.23 Å [cuboctahedron]", "Ga2": "2 Ga at 2.48 and 2.62 Å, 1 Al at 2.61 Å and 6 Sc (2 at 2.79 and 4 at 2.91 Å)", "Al": "4 Ga at 2.61 Å and 8 Sc at 3.23 Å [cuboctahedron]"}, "lowest_mixture_of_other_formulas": [{"formula": "Sc2Ga2Al", "space_group": "P4/mbm", "share_of_atoms": 0.5, "formation_energy_eV_per_atom": -0.663, "structure_is_from": "Alexandria"}, {"formula": "Sc3Ga5", "space_group": "Pnma", "share_of_atoms": 0.4, "formation_energy_eV_per_atom": -0.655, "structure_is_from": "the Materials Project"}, {"formula": "ScGa", "space_group": "Cmcm", "share_of_atoms": 0.1, "formation_energy_eV_per_atom": -0.683, "structure_is_from": "the Materials Project"}], "energy_above_that_mixture_meV_per_atom": 2}, "structure": {"cell": {"a": 6.68, "c": 4.151}, "sites": [["Sc", "4j", 0.1709, 0.3288, 0], ["Ga", "1b", 0, 0, 0.5], ["Ga", "4k", 0.1317, 0.6312, 0.5], ["Al", "1d", 0.5, 0.5, 0.5]], "relaxed_in": "r²SCAN", "before_relaxation": {"source": "a guess, made by putting other elements into another crystal's structure, and relaxing or resizing it with learned potentials", "space_group": "P4/m", "cell": {"a": 6.644, "c": 4.189}, "sites": [["Sc", "4j", 0.1691, 0.3279, 0], ["Ga", "1b", 0, 0, 0.5], ["Ga", "4k", 0.1332, 0.6302, 0.5], ["Al", "1d", 0.5, 0.5, 0.5]]}}, "notes_on_the_results": {"notes": ["The relaxed crystal is itself among the listed phases, one built by analogy with a form of Ti₄Ga₅Al.", "No lower state came from starting with parallel or opposed spins."]}, "run_times": {"relaxation_and_ground_state": ["The learned potential PET-MAD, first guess at the structure, which DFT may not use (10 atoms): 12 s on 4 vCPUs (AMD EPYC).", "r²SCAN single point, 7 runs (10 atoms): from 8 s (180 k-points, light settings) to 16 s (504 k-points) on 4 vCPUs (AMD EPYC), summing to 85 s.", "r²SCAN single point, 5 runs (spin-polarised, light settings): from 7 s (20 atoms, 96 k-points) to 11 s (10 atoms, 180 k-points) on 16 vCPUs (AMD EPYC), summing to 42 s.", "r²SCAN relaxation (10 atoms, 192 k-points, 4 steps): 7 s on 16 vCPUs (AMD EPYC).", "r²SCAN single point with band energies (10 atoms, 250 k-points, bands at 176 k-points): 8 s on 16 vCPUs (AMD EPYC).", "Together these used 22 vCPU-minutes."]}}